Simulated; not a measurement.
{"formula": "NbOCl3", "space_group": "P-42_1m", "property": "orbital make-up of the electronic states", "method": {"name": "r²SCAN+rVV10, with Löwdin's projections of the states", "program": "our DFT code", "known_error": "In our tests on 61 crystals, our DFT code and VASP agreed within 0.05 eV on a centre and 1 point on a share nine times in ten, but another choice of orbitals often changes a share by 10 to 60% of itself, and typically moves a centre by 0.1 eV, or by 0.3 for an early metal's d and 0.7 for a metal's p."}, "notes": ["Our DFT code projects the states on free atoms' orbitals, made orthogonal by Löwdin's method, and our own script averages over energy, so counts and shares are approximate.", "A shell's centre is the mean energy of the middle 80% of its filled states, over all its element's atoms, and its marks are the means around their 10% and 90% points. Its count includes its share of the bonds, so a formally empty shell has one too.", "What a shell has below the lowest energy that is counted, as in the 2s bands of N, O and F, is left out, so its count can be short.", "Energies are from the valence-band top, and states are counted down to −12 eV. A shell may have gaps between its marks, so its centre is a mean and needn't be a level. Weight in a distant band can pull a mark far out, and the centre too.", "The shares of the highest filled and the lowest empty state are means over any states that are degenerate with them. Those within 0.3 eV can differ, since a flatter band nearby can outweigh that state.", "The rest of the states lies in shells that aren't named, such as most elements' outer s, or in no orbital, as between the atoms. Most metals' empty p shells aren't projected on, so their neighbours' counts and shares take in part of that weight.", "The remaining notes are on the crystal's structure and ground state.", "The gap of a halide in r²SCAN+rVV10 is typically 25 to 35% too narrow, by our tests."], "values": {"filled_shells": {"Nb 4d": {"electrons_per_atom": 2.8, "centre_eV": -2.8, "lower_mark_eV": -4.2, "upper_mark_eV": -1.2}, "O 2p": {"electrons_per_atom": 4.7, "centre_eV": -2.38, "lower_mark_eV": -4.4, "upper_mark_eV": -0.4}, "Cl 3p": {"electrons_per_atom": 5.3, "centre_eV": -1.32, "lower_mark_eV": -3.1, "upper_mark_eV": -0.2}}, "shares_within_0.3_eV_of_the_valence_band_top_percent": {"Cl 3p": 84, "O 2p": 14, "Nb 4d": 1, "the rest": 1}, "shares_within_0.3_eV_of_the_conduction_band_bottom_percent": {"Nb 4d": 70, "Cl 3p": 26, "O 2p": 1, "the rest": 4}, "shares_of_the_highest_filled_state_percent": {"Cl 3p": 77, "O 2p": 22, "Nb 4d": 1, "the rest": 1}, "shares_of_the_lowest_empty_state_percent": {"Nb 4d": 71, "Cl 3p": 24, "O 2p": 1, "the rest": 4}}, "structure": {"cell": {"a": 10.84, "c": 3.879}, "sites": [["Nb", "4e", 0.1276, 0.6276, 0.2025], ["O", "4e", 0.1154, 0.6154, 0.746], ["Cl", "4e", 0.3939, 0.8939, 0.7393], ["Cl", "8f", 0.107, 0.8363, 0.2532]], "relaxed_in": "r²SCAN+rVV10", "starting_structure": "a measured one from the Crystallography Open Database"}, "ground_state": {"method": "r²SCAN+rVV10", "program": "our DFT code", "energy_above_hull_meV_per_atom": 0, "magnetic_order": "none"}, "run_times": {"this_property": ["Our DFT code, r²SCAN+rVV10 single point with density of states (20 atoms, 63 k-points, 350-point k-mesh for the density of states): 37 s on 16 vCPUs (AMD EPYC)."]}}